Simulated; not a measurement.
{"formula": "InS", "space_group": "R3m", "property": "point defect", "of": {"defect": "O on S's site", "site": ["S", "3a", 0, 0, 0.4959]}, "method": {"name": "r²SCAN+rVV10 supercell at one k-point, searched from several starting structures in PBEsol, corrected for its size, and set against HSE06's band edges", "program": "VASP 6.6.1, with our DFT code for the band edges and the permittivity, and pydefect 0.10.1 for the correction"}, "notes": ["Charges from +2 to −2 were calculated, in a supercell of 48 atoms whose images lie 11.4 Å apart. There, at one mean-value k-point, away from Γ, VASP relaxed 18 defect structures with PBEsol, and then, with r²SCAN+rVV10, the best at each charge that the defect held. A relaxation stops, often at its first step in the second functional, once it is predicted to gain under 4 meV more in the first or 8 meV in the second, and that gain is counted. One that runs out of steps may have up to 50 meV left. The size correction (after Kumagai and Oba) uses a static permittivity of 6.7 to 9.8 by axis. Of two sites it is on the one that is lowest at a charge of 0, by 0.00 eV in PBEsol. Its other charges were started only there, and on another site its levels may differ.", "O₂ is taken as no richer than at 1000 K and 1 bar, and all else is at 0 K.", "The remaining notes are on the crystal's structure and ground state.", "The gap in r²SCAN+rVV10 is typically 20 to 30% too narrow, by our tests."], "caution": "Some of these results are doubtful; see the notes after them.", "structure": {"cell": {"a": 3.869, "c": 24.354}, "sites": [["In", "3a", 0, 0, 0], ["In", "3a", 0, 0, 0.1146], ["S", "3a", 0, 0, 0.2853], ["S", "3a", 0, 0, 0.4959]], "relaxed_in": "r²SCAN+rVV10", "starting_structure": "a calculated one from the Open Quantum Materials Database"}, "values": {"host_band_gap_eV": 1.66, "stable_charges": [0], "transition_levels": [], "formation_energy_with_fermi_level_at_valence_band_top_eV": {"0": 0.75, "-1": 2.95}, "formation_energy_with_fermi_level_in_mid_gap_eV": 0.75, "growth_for_these_energies": {"favours_the_defect": "most", "chemical_potentials_from_elements_at_0_K_eV": {"O": -3.18, "S": -1.39}, "in_equilibrium_with": ["elemental In", "solid In₂O₃ from the Materials Project"]}}, "ground_state": {"method": "r²SCAN+rVV10", "program": "our DFT code", "energy_above_hull_meV_per_atom": 14, "magnetic_order": "none"}, "notes_on_the_results": {"notes": ["Aligned by the mean electrostatic potential, HSE06's valence-band top lies 0.27 eV below r²SCAN+rVV10's, and its conduction-band bottom 0.16 eV above r²SCAN+rVV10's, whose gap is 1.23 eV with the supercell's settings. Unless it is said below, a deep level stays put while those edges move, so its depth changes by that edge's shift.", "The defect is neutral at every Fermi level, with no level in the gap.", "At a charge of 0, it has 3 In at 2.16 Å, where S had 3 In at 2.52 Å, and lies 0.6 Å off the site.", "With the Fermi level at the valence-band top, the formation energy is 3.61 eV at a charge of +2, 3.91 eV at +1 and 5.45 eV at −2. By these runs those charges are never stable, and in a larger cell the defect may not keep them.", "At a charge of −1, where it isn't stable, the last carriers may be the band's own, which only so small a cell holds near the defect. An electron that might trap itself beside it wasn't sought. Only the nearest neighbours are listed, so longer bonds may be left out.", "The remaining notes are on the crystal's structure and ground state.", "The crystal lies 14 meV per atom above another structure of this formula, a measured one (COD 1540925) in space group Pnnm."], "on_the_method": {"known_error": "This sort of defect wasn't checked systematically, but donors' levels deeper than 0.1 eV were 0.4 eV from measured ones on average, and anion vacancies' 0.6 eV; formation energies were 0.5 eV off for Schottky and Frenkel pairs, nearly all in halides, and a like calculation of neutral oxygen vacancies was 0.8 eV off."}}, "run_times": {"this_property": ["Our DFT code, r²SCAN single point, 2 runs (4 atoms): 6 s (100 k-points) and 9 s (432 k-points) on 4 vCPUs (AMD EPYC).", "Our DFT code, r²SCAN single point with band energies, 2 runs (4 atoms, 100 k-points): 6 s (bands at 3 k-points) and 9 s (bands at 82 k-points) on 4 vCPUs (AMD EPYC).", "Our DFT code, HSE06 single point with band energies (4 atoms, 196 k-points, bands at 1 k-point): 36 s on 16 vCPUs (AMD EPYC).", "Our DFT code, r²SCAN single point with band energies (4 atoms, 256 k-points, bands at 4 k-points): 6 s on 4 vCPUs (AMD EPYC).", "Our DFT code, r²SCAN DFPT Γ-point phonons, permittivity and Born charges with their ground state (4 atoms, 256 k-points, 1,372-point k-mesh for the density and further k-points of its own for the field's response): 35 s on 16 vCPUs (AMD EPYC).", "pydefect, finite-size charge corrections, 17 runs: 2 s each on 4 vCPUs (Intel Xeon), summing to 34 s.", "Its runs, timed or not, include those on the perfect crystal, and any on an element, but not those behind its hull of competing phases."]}}